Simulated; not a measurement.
{"formula": "RbAuS3", "space_group": "C2/c", "property": "Mössbauer parameters", "of": {"nucleus": "197Au"}, "method": {"name": "r²SCAN+rVV10", "program": "dft", "known_error": "Those of linear gold(I) were 11 to 38% too small, and those of square-planar gold(III) up to 1.9 mm/s off, most of all where the measured one is near zero."}, "notes": ["Spin–orbit coupling is left out, which can move the gradients at and beside Au. In our tests it moved some heavy elements' by next to nothing, and Bi's in Bi₂Se₃ by over half.", "The line was fitted to shifts from −1.47 to +2.45 mm/s, so one outside that range may be further off.", "The remaining notes are on the crystal's structure and ground state.", "The gap in r²SCAN+rVV10 is typically 20 to 30% too narrow, by our tests."], "structure": {"cell": {"a": 6.262, "b": 12.578, "c": 7.169, "beta": 108.4}, "sites": [["Rb", "4e", 0, 0.1473, 0.25], ["Au", "4e", 0, 0.4217, 0.25], ["S", "4e", 0, 0.8104, 0.25], ["S", "8f", 0.2474, 0.4101, 0.0734]], "relaxed_in": "r²SCAN+rVV10", "starting_structure": "a calculated one, made by putting other elements into a structure from the Materials Project or the Crystallography Open Database and relaxing it with the learned potential PET-OMat"}, "values": {"sites": {"Au": {"isomer_shift_mm_per_s": null, "quadrupole_splitting_mm_per_s": -5.93, "Vzz_1e21_V_per_m2": -55.8, "asymmetry": 0.09, "Vzz_axis": "towards a neighbouring S"}}}, "ground_state": {"method": "r²SCAN+rVV10", "program": "dft", "energy_above_hull_meV_per_atom": 34, "magnetic_order": "none"}, "notes_on_the_results": {"notes": ["The parameters are for atoms at rest. Velocities are for the γ ray of 77.3 keV. The splitting has the sign of eQVzz, for the ground level's tabulated quadrupole moment Q of +547 mb (Stone, IAEA, INDC(NDS)-0833, 2021).", "At Au the isomer shift comes out as +3.76 mm/s.", "By Löwdin's projections in the DFT code, Au's d orbitals hold 9.65 electrons, and dxy + dx²−y² − (dxz + dyz)/2 − dz² is +0.27, with z along the axis of Vzz. These counts move charge from anions to cations, so they compare only between sites with like neighbours, and to about 0.03 electron. A positive imbalance makes Vzz more positive, but uneven p orbitals, which aren't counted, often outweigh it.", "The isomer shift is against a source in Pt, from the density at the nucleus by a straight line that is fitted to the measured shifts of 12 sites. It misses those by nearly a fifth of their range, so the shift isn't given as a value."]}, "run_times": {"this_property": ["r²SCAN+rVV10 single point with electric field gradients (10 atoms, 180 k-points): 18 s on 4 vCPUs (Intel Xeon).", "r²SCAN+rVV10 single point (10 atoms, 180 k-points): 12 s on 16 vCPUs (AMD EPYC).", "Together these used 4.4 vCPU-minutes."]}}